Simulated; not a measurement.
{"formula": "ZrV6Sn4", "space_group": "R-3m", "property": "magnetic moments under pressure", "method": {"name": "r²SCAN, from cells of slightly less and more volume with the shape and atoms relaxed, at 0 K", "program": "dft", "known_error": "In our tests of r²SCAN on three strongly magnetic metals, the net moment's fall with pressure was within 12% of the measured one in two of them, but three times too small in YFe₂, and in 29 crystals whose d ln m/d ln V was 1 or more, another meta-GGA found no magnetic order in half, and typically differed by a factor of two in the rest."}, "notes": ["The values leave out spin–orbit coupling.", "The remaining notes are on the crystal's structure and ground state.", "r²SCAN can give a metal moments that are too large, or that the real one lacks, and can choose the wrong order."], "caution": "Some of these results are doubtful; see the notes after them.", "values": {"log_moment_slope_with_log_volume": 6.95, "hydrostatic_bulk_modulus_GPa": 115}, "structure": {"cell": {"a": 5.504, "c": 21.868}, "sites": [["Zr", "3a", 0, 0, 0], ["V", "18h", 0.1528, 0.8472, 0.4391], ["Sn", "6c", 0, 0, 0.13], ["Sn", "6c", 0, 0, 0.3295]], "relaxed_in": "r²SCAN", "starting_structure": "a calculated one from the Open Quantum Materials Database"}, "ground_state": {"method": "r²SCAN", "program": "dft", "energy_above_hull_meV_per_atom": 39, "magnetic_order": "ferrimagnetic", "kind_of_order_is_decided_in_this_method": false}, "notes_on_the_results": {"notes": ["With 2% less and more volume (steps of 0.02 in ln V), and the shape and atoms relaxed, in the same magnetic order, the pressure changes by +2.42 and −2.19 GPa, which is a bulk modulus of 115 GPa. Each 1% of volume changes a by 0.35% and c by 0.31%.", "The integral of the spin density's size, which is 0.61 μB per atom, changes by −14.50% when squeezed and by +13.31% when stretched, so d ln m/d ln V is 6.95. The net moment changes by −0.149 and +0.153 μB per formula unit.", "Its elastic constants didn't settle whether the structure is mechanically stable, and these results are for it with its symmetry kept.", "The remaining notes are on the crystal's structure and ground state.", "The magnetic order is undecided, since the lowest states are too close to rank with confidence.", "In its magnetic order, a distortion strains the crystal by up to 0.4% and shifts atoms by up to 0.03 Å, which is averaged out in the structure that is given."]}, "run_times": {"this_property": ["r²SCAN relaxation in a fixed cell, 7 runs (11 atoms, 486 k-points, spin-polarised): from 35 s (3 steps) to 2.2 min (5 steps) on 16 vCPUs, summing to 10 min."]}}